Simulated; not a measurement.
{"subject": "Segregation of Cl in place of Al to the coincidence interface of Al-terminated θ-CuAl2(001) with two sheets of graphene", "series": ["Guests in place of Al at the coincidence interface of Al-terminated θ-CuAl2(001) with two sheets of graphene, in which the guest changes", "Cl in place of Al at the interfaces of CuAl2 (θ phase), in which the other material or the faces that meet changes"], "method": "Plane-wave PAW r²SCAN+rVV10, at a cutoff of 450 eV, with no spin–orbit coupling, zero-point energy or entropy. The periodic cell has 170 sites and one guest for every 1.08 nm² of the interface, 8.5 Å from its images. Its size is fixed, and its second interface, whose atoms are held, is 13.3 Å away across the CuAl2. The learned potential PET-MAD proposed forms at the interface from 67 starts. r²SCAN+rVV10 relaxed 11 of those forms, mostly the likeliest to be lowest. The perfect crystal, in a cell of 96 sites, was searched likewise. Throughout, the perfect crystal included, the guest replaces one Al atom. It may prefer another sort of site, which isn't compared here. A guest beside a vacancy wasn't tried, and a large one may lie lower there. Nor was it tried on the sites of the C or inside that, where it may lie lower. Relaxations ran to 0.015 eV/Å, looser than the program's default, on 5 k-points with a Gaussian smearing of 0.25 eV. Each energy is a single point on 27 k-points, at a smearing of 0.15 eV, with a search for lower electronic states, extrapolated to no smearing. In those the program solves a few k-points and interpolates to the rest, which isn't its default, and the search's trials take a coarser mesh. The other cells' meshes are about as dense. The other methods are such single points on r²SCAN+rVV10's lowest structures, scaled to their own volume of CuAl2: rev-vdW-DF2 (390 eV, lengths × 1.0121) and RPBE+D4 (390 eV, lengths × 0.9952). Neighbours are an element's atoms up to 1.25 times as far as its nearest. A Bader charge is left out where the program warned that the basins are ill-defined. A segregation energy is a form's energy less that of the guest's lowest form in the perfect crystal, so a negative one means that the interface binds it. Whether the guest would dissolve or precipitate isn't tested.", "known_errors": "In our tests on 6 cases at interfaces, twice the area moved the lowest segregation energy by 0.04 eV on average (8% of the mean size, and at most 0.11 eV), and the change in the work of separation by 0.07 eV on average (8% of the mean size, and at most 0.18 eV). Harder searches on other potentials found a form over 0.05 eV lower, in the bulk or at the interface, in none of 20 random cases, and on the faces in 4 of 20. None of those tests had a compound wire or SiO2. ", "lab_check": "Too few measurements could be compared to pass or fail our segregation energies at interfaces. Against the only one, a loosely measured enthalpy at Al's interface with Al₂O₃, r²SCAN bound the guest too weakly, by 57% of the measured size.", "clean_interface": {"method": "r²SCAN+rVV10", "surface_cells_of_wire_and_partner": [3, 20], "angle_between_their_shortest_lattice_vectors_deg": 15.0, "wire_strain_percent": 0, "partner_principal_strains_percent": [3.5, -0.4], "wire_thickness_A": 13.3, "partner_thickness_A": 6.5, "wire_atoms_in_a_full_layer": 18, "wire_atoms_added_at_the_interface": 0, "wires_outer_layers": [{"atoms": 12, "spacing_from_the_partners_first_layer_A": 3.49}, {"atoms": 6, "spacing_from_the_partners_first_layer_A": 4.45}], "pairs_across_the_interface": {"Al-C": {"shortest_A": 3.5}, "Cu-C": {"shortest_A": 4.48}}, "work_of_separation_J_m2": 0.35, "work_of_parting_one_layer_within_the_wire_J_m2": 2.4, "found_by": "learned potentials' searches over translations and the number of the wire's formula units, with the lowest forms relaxed in r²SCAN+rVV10. The orientation and termination were chosen, and the interface was kept sharp."}, "doubts": ["Some of these results are doubtful; see the notes after them."], "in_the_perfect_crystal": [{"form": "in place of Al", "r²SCAN+rVV10": {"site_without_the_guest": {"neighbours": "4 Cu at a mean 2.55 Å and 11 Al at a mean 3.04 Å", "Voronoi_volume_A3": 15.5}, "guest_off_that_site_A": 1.26, "guest_to_neighbours_A": {"Al": [2.39, 2.39, 2.42, 2.97], "Cu": [2.8, 2.81, 3.42, 3.43, 3.45, 3.45]}, "guest_Voronoi_volume_A3": 17.8, "largest_move_of_the_host_A": 0.45}}], "at_the_interface": [{"form": "in place of Al, 0.8 Å from the plane", "such_places_per_nm2": 1.86, "r²SCAN+rVV10": {"site_without_the_guest": {"neighbours": "2 Cu at a mean 2.46 Å and 8 Al at a mean 3.00 Å", "Voronoi_volume_A3": 20.3}, "guest_off_that_site_A": 1.22, "guest_to_neighbours_A": {"Al": [2.16]}, "guest_Voronoi_volume_A3": 23.7, "largest_move_of_the_host_A": 0.27, "segregation_energy_eV": -2.19}}, {"form": "in place of Al, 0.8 Å from the plane", "such_places_per_nm2": 1.86, "r²SCAN+rVV10": {"site_without_the_guest": {"neighbours": "2 Cu at a mean 2.46 Å and 8 Al at a mean 3.01 Å", "Voronoi_volume_A3": 20.4}, "guest_off_that_site_A": 1.27, "guest_to_neighbours_A": {"Al": [2.15], "C": [2.91, 2.96, 3.04, 3.18, 3.21, 3.3, 3.61]}, "guest_Voronoi_volume_A3": 24.2, "largest_move_of_the_host_A": 0.23, "guest_Bader_charge_e": -0.87, "segregation_energy_eV": -2.18}}, {"form": "in place of Al, 0.8 Å from the plane (the roomiest site)", "such_places_per_nm2": 1.86, "r²SCAN+rVV10": {"site_without_the_guest": {"neighbours": "2 Cu at a mean 2.46 Å and 8 Al at a mean 3.01 Å", "Voronoi_volume_A3": 20.4}, "guest_off_that_site_A": 1.26, "guest_to_neighbours_A": {"Al": [2.15], "C": [2.89, 2.9, 3.13, 3.16, 3.34, 3.38, 3.51, 3.56]}, "guest_Voronoi_volume_A3": 24.3, "largest_move_of_the_host_A": 0.23, "guest_Bader_charge_e": -0.87, "segregation_energy_eV": -2.18}}, {"form": "in place of Al, 0.8 Å from the plane", "such_places_per_nm2": 1.86, "r²SCAN+rVV10": {"site_without_the_guest": {"neighbours": "2 Cu at a mean 2.46 Å and 8 Al at a mean 3.00 Å", "Voronoi_volume_A3": 20.2}, "guest_off_that_site_A": 1.18, "guest_to_neighbours_A": {"Al": [2.16], "C": [2.87, 2.95, 3.05, 3.21, 3.34, 3.41, 3.5]}, "guest_Voronoi_volume_A3": 23.6, "largest_move_of_the_host_A": 0.28, "segregation_energy_eV": -2.18}}, {"form": "in place of Al, 0.8 Å from the plane", "such_places_per_nm2": 0.93, "r²SCAN+rVV10": {"site_without_the_guest": {"neighbours": "2 Cu at a mean 2.46 Å and 8 Al at a mean 3.00 Å", "Voronoi_volume_A3": 20.2}, "guest_off_that_site_A": 1.25, "guest_to_neighbours_A": {"Al": [2.16], "C": [2.78, 3.04, 3.07, 3.14]}, "guest_Voronoi_volume_A3": 24.3, "largest_move_of_the_host_A": 0.23, "guest_Bader_charge_e": -0.87, "segregation_energy_eV": -2.17}}, {"form": "in place of Al, 0.8 Å from the plane", "such_places_per_nm2": 0.93, "r²SCAN+rVV10": {"site_without_the_guest": {"neighbours": "2 Cu at a mean 2.46 Å and 8 Al at a mean 3.00 Å", "Voronoi_volume_A3": 20.3}, "guest_off_that_site_A": 1.26, "guest_to_neighbours_A": {"Al": [2.16], "C": [2.8, 2.93, 3.15, 3.22, 3.39, 3.46]}, "guest_Voronoi_volume_A3": 24.2, "largest_move_of_the_host_A": 0.25, "guest_Bader_charge_e": -0.87, "segregation_energy_eV": -2.17}}], "lowest_form": {"segregation_energy_eV": {"r²SCAN+rVV10": -2.19, "rev-vdW-DF2": -1.92, "RPBE+D4": -2.49}, "agreement": "The methods agree on the sign. In r²SCAN+rVV10, rev-vdW-DF2 and RPBE+D4 the interface binds the guest. They span 0.57 eV, or 23% of the largest."}, "cohesion": {"method": "The cell is parted between its two materials by 13 Å of vacuum, with a dipole correction, and relaxed. The change in the work of separation is the guest's energy on the faces less that in its lowest form at the interface (Rice and Wang's measure), so a positive one strengthens it and a negative one embrittles it. This is ideal brittle parting, with no plasticity, and it matters only as far as the guest gathers there. r²SCAN+rVV10 relaxed 4 of the potential's forms on the faces. The two materials stay joined at the cell's second interface.", "lab_check": "This sort missed its lab check, of the sign of a guest's effect on adhesion. With the guest in the lowest form that counted on either face, r²SCAN (in some cases r²SCAN+rVV10) had the right sign in 12 of 13 cases where it lowers a measured adhesion, and in 6 of 11 where it raises one (3 of 11 before we found values on oxides' faces unsound, and stopped counting them). With the guest kept on the wire's face those were 9 of 13 and 9 of 11. Most of the measurements are loose, and a bare face can be far more reactive than a real one.", "doubts": ["Some of these results are doubtful; see the notes after them."], "with_the_guest_on_the_face_of_the_wire": {"form": "2.0 Å beyond the outermost plane of the face of CuAl2, with one Al site left empty 2.8 Å away", "r²SCAN+rVV10": {"site_without_the_guest": {"neighbours": "2 Cu at a mean 2.46 Å and 8 Al at a mean 3.00 Å"}, "guest_off_that_site_A": 2.75, "guest_to_neighbours_A": {"Al": [2.14]}, "largest_move_of_the_host_A": 0.36, "guest_Bader_charge_e": -0.86, "change_in_work_function_eV": 0.37, "segregation_energy_eV": -3.18}, "change_in_work_of_separation_eV_per_guest": {"r²SCAN+rVV10": -0.99, "rev-vdW-DF2": -0.82, "RPBE+D4": -0.8}, "at_this_coverage": {"r²SCAN+rVV10": {"J_m2": -0.15, "percent_of_the_clean_work": -42.1}}, "agreement": "The methods agree on the sign. In r²SCAN+rVV10, rev-vdW-DF2 and RPBE+D4 it lowers the work of this parting, which may not be the easiest. They span 0.19 eV, or 19% of the largest."}, "with_the_guest_on_the_face_of_the_other_material": "No form there counted, so there's no value, though that parting may be the easier one.", "notes_on_the_results": {"doubts": ["In RPBE+D4, on the faces, the program questioned a state or an energy (dispersion_reference_change)."]}}, "structure": {"about": "The lowest form at the interface, relaxed in r²SCAN+rVV10, in Å, from the guest outwards. The interface is normal to z.", "cell": [[5.99, 5.99, 0.0], [-11.981, 5.99, 0.0], [-0.42, -0.42, 19.72]], "atoms": "Cl 0.00 0.00 0.00; Al -1.25 1.26 -1.22; C 1.20 -0.36 2.71; C 0.80 1.04 2.71; C 0.20 -1.36 2.70; C -1.20 -0.96 2.69; C -0.60 1.44 2.70; C -1.60 0.44 2.69; Al -2.51 -1.66 -1.06; Al 1.69 2.51 -1.06; Cu -0.44 -2.59 -2.03; Cu 2.61 0.45 -2.03; Al -1.35 -0.52 -3.31; Al 0.54 1.37 -3.31; C 2.59 -0.76 2.66; C 1.80 2.04 2.64; C 0.60 -2.75 2.64; Al 1.60 -1.57 -3.19; C -2.20 -1.96 2.63; Cu -3.41 0.44 -1.96; Cu -0.42 3.42 -1.96; Al 3.49 -1.62 -1.02; Al 1.64 -3.48 -1.02; C -1.00 2.83 2.64; C -2.99 0.84 2.63; C 3.19 1.64 2.62; C 3.60 0.24 2.62; C 3.00 -2.15 2.63; C 1.39 3.43 2.61; C 1.99 -3.16 2.62; C -0.40 -3.75 2.62; C -1.79 -3.35 2.61; C 0.00 3.84 2.61; C -3.59 -1.55 2.61; C -4.00 -0.16 2.60; C -2.39 3.24 2.61; C -3.40 2.23 2.60; Al -2.51 2.51 -3.29; Al 4.57 1.44 -0.94; Al -4.34 2.52 -0.99; Al -2.51 4.35 -0.99; Cu -0.40 -2.56 -4.44; Cu 2.58 0.42 -4.43; Al 3.52 2.49 -3.32; Cu -3.42 0.43 -4.41; Cu -0.42 3.43 -4.41; C 4.99 -0.16 2.60; Al -5.53 -0.45 -1.00; Al -4.38 -1.60 -3.25; Al 0.53 -4.61 -3.29; Al 0.56 -0.53 -5.65; Al 4.63 -0.52 -3.28; C 4.39 -2.56 2.59; C 2.40 -4.55 2.59; C -0.27 -0.04 5.84; Al -1.37 1.38 -5.61; Al 3.51 -3.49 -3.28; C -5.39 0.24 2.58; C 0.72 0.96 5.87; C -2.80 4.63 2.58; C 0.14 -1.43 5.86; C -4.79 2.64 2.57; C -1.66 0.36 5.85; C 5.39 -1.55 2.58; C 2.12 0.56 5.92; C 1.52 -1.84 5.86; C 0.33 2.35 5.88; Al -2.45 -1.61 -5.64; Al 1.62 2.47 -5.63; Cu 2.56 -5.55 -1.97; Cu 5.56 -2.54 -1.96; C -0.87 -2.43 5.91; C -2.08 1.75 5.87; C -2.66 -0.64 5.87; C 2.53 -0.84 5.91; Al -5.47 1.39 -3.24; Al 6.43 -0.42 -1.00; C -5.79 1.64 2.57; C 5.99 0.84 2.60; C -2.27 -2.03 5.86; C -1.07 2.76 5.92; C 4.79 -3.95 2.57; C 3.79 -4.95 2.57; C 3.13 1.57 5.86; Al 1.63 -3.53 -5.63; Al 3.55 -1.61 -5.63; C 1.33 3.36 5.85; C -6.39 -0.76 2.58; C 1.93 -3.23 5.84; Al -4.39 4.40 -3.23; C -0.47 -3.84 5.89; C -3.46 2.16 5.85; C 3.93 -1.23 5.87; C -4.06 -0.24 5.92; C 0.93 -4.23 5.86; Cu -0.40 -2.57 -6.82; Cu 2.59 0.43 -6.82; C -1.47 4.16 5.87; C -3.27 -3.03 5.85; Al 4.63 1.39 -5.63; C -4.47 1.16 5.88; C 4.52 1.15 5.85; C 6.79 -1.96 2.57; Al -4.38 2.46 -5.62; Al -2.45 4.39 -5.62; Cu 2.59 -5.56 -4.42; Cu 5.58 -2.57 -4.42; Al -7.38 1.41 -0.97; Cu -0.42 3.42 -6.80; Cu -3.42 0.42 -6.80; C 4.92 -0.24 5.84; C 3.32 -3.64 5.86; C 4.32 -2.63 5.91; C 7.38 0.44 2.58; Al -5.46 -0.53 -5.61; C -5.07 -1.25 5.87; C -3.86 3.55 5.85; C -2.86 4.55 5.86; Al -7.36 -0.50 -3.24; Al 0.53 1.37 -7.98; Al -1.36 -0.52 -7.99; C -7.79 -0.36 2.57; C 7.79 -0.95 2.57; Al 1.65 -1.62 -7.99; C -5.86 1.55 5.87; Cu 2.21 0.05 8.16; C 3.73 -5.02 5.86; C 6.31 -0.64 5.85; Al 6.55 -0.53 -5.61; Al -2.47 2.46 -7.97; Cu -0.79 -2.94 8.16; Cu -0.91 2.92 8.17; C -6.46 -0.83 5.85; C 5.72 -3.04 5.92; C 2.73 -6.03 5.91; C -6.86 0.56 5.84; Cu -3.90 -0.07 8.17; Al 3.54 2.48 -8.00; C 6.73 -2.03 5.86; Cu 2.59 -5.56 -6.81; Cu 5.59 -2.56 -6.80; Al -4.37 -1.64 -7.98; Al 4.65 -0.51 -7.98; Al -7.36 1.40 -5.61; C 7.32 0.37 5.89; Al 3.55 -3.51 -7.98; Al 0.15 -0.92 9.41; Cu -0.39 -2.55 -9.21; Cu 2.60 0.44 -9.20; Al -1.82 0.91 9.42; Al 1.19 2.04 9.41; Al -5.46 1.37 -7.98; Cu -0.43 3.40 -9.19; Cu -3.43 0.40 -9.19; Al -2.88 -2.06 9.42; Al -4.34 4.37 -7.99; Cu 5.21 -2.95 8.16; Al 3.15 -2.01 9.40; Al 1.25 -3.91 9.41; Al 4.24 0.98 9.41; Al 6.54 1.38 -8.00; Al -2.89 3.94 9.42; Al -4.78 2.02 9.41; Al -7.35 -0.53 -7.99; Cu 5.60 -2.55 -9.19; Al -5.91 -0.99 9.42; Al 6.14 -0.92 9.41; Cu 8.21 0.04 8.16; Al -7.74 0.98 9.41; Cu 8.59 0.44 -9.20"}, "notes_on_the_results": {"doubts": ["In RPBE+D4, at the interface, the program questioned a state or an energy (dispersion_reference_change)."]}, "run_times": ["r²SCAN+rVV10 stresses of the perfect crystal, for its lattice, in the DFT code (6 atoms): 122 s on 16 vCPUs (AMD EPYC).", "relaxations with the learned potential PET-MAD, which propose the guest's sites, 3 runs (96 to 170 atoms): 122 to 371 s each on 16 vCPUs (AMD EPYC, Intel Xeon).", "r²SCAN+rVV10 relaxation, 24 runs (96 to 170 atoms): 96 to 2,891 s each on 8 vCPUs (AMD EPYC, Intel Xeon).", "r²SCAN+rVV10 single point, with a search for lower electronic states, in the DFT code, 2 runs (96 atoms): 404 to 421 s each on 8 vCPUs (Intel Xeon).", "rev-vdW-DF2 stresses of the perfect crystal, for its lattice, in the DFT code (6 atoms): 88 s on 16 vCPUs (AMD EPYC).", "rev-vdW-DF2 single point, with a search for lower electronic states, in the DFT code, 2 runs (96 atoms): 165 to 364 s each on 8 vCPUs (AMD EPYC, Intel Xeon).", "RPBE+D4 stresses of the perfect crystal, for its lattice, in the DFT code (6 atoms): 64 s on 16 vCPUs (AMD EPYC).", "RPBE+D4 single point, with a search for lower electronic states, in the DFT code, 2 runs (96 atoms): 210 to 511 s each on 8 vCPUs (AMD EPYC, Intel Xeon).", "r²SCAN+rVV10 single point, with a search for lower electronic states, in the DFT code, 2 runs (170 atoms): 30 to 40 s each on one H200.", "r²SCAN+rVV10 single point, with a search for lower electronic states, in the DFT code, 6 runs (170 atoms): 323 to 1,765 s each on 16 vCPUs (AMD EPYC 9R45, Intel Xeon).", "rev-vdW-DF2 single point, with a search for lower electronic states, in the DFT code (170 atoms): 215 s on 16 vCPUs (AMD EPYC).", "rev-vdW-DF2 single point, with a search for lower electronic states, in the DFT code, 2 runs (170 atoms): 19 to 22 s each on one H200.", "RPBE+D4 single point, with a search for lower electronic states, in the DFT code (170 atoms): 440 s on 16 vCPUs (Intel Xeon).", "RPBE+D4 single point, with a search for lower electronic states, in the DFT code, 2 runs (170 atoms): 18 to 20 s each on one H200.", "r²SCAN+rVV10 single point, with a search for lower electronic states, in the DFT code, 2 runs (170 atoms): 46 to 47 s each on one H100.", "rev-vdW-DF2 single point, with a search for lower electronic states, in the DFT code, 2 runs (170 atoms): 25 to 26 s each on one H100.", "RPBE+D4 single point, with a search for lower electronic states, in the DFT code, 2 runs (170 atoms): 23 s each on one H100."]}